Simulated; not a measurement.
{"formula": "Cs2TlIrI6", "space_group": "Fm-3m", "property": "spin–orbit splittings at the band edges", "method": {"name": "r²SCAN with spin–orbit coupling", "program": "dft", "known_error": "In our tests on 11 semiconductors with no atom heavier than tellurium, r²SCAN's split-off energies were typically 5% under the measured ones (in Carrier and Wei, arXiv:cond-mat/0403409), while its gaps are usually too narrow, and its spin splittings have had only one test against measurement (Sakano et al., arXiv:1205.3005)."}, "notes": ["The bands, and so the gap, were made self-consistent with spin–orbit coupling, with no atom moved.", "The crystal has an inversion, which with time reversal keeps every level twofold, so no band's spins are split.", "The remaining notes are on the crystal's structure and ground state.", "In our tests on compounds of Rh, Ir, Pd, Pt or Au with oxygen or a halogen, the gap in r²SCAN+rVV10 was typically 30 to 50% narrower than HSE06's, which may itself be too wide.", "With spin–orbit coupling a gap in r²SCAN+rVV10 is usually too narrow, so it needn't be nearer the real one than the gap without."], "values": {"r²SCAN_gap_without_the_coupling_eV": 1.55, "r²SCAN_gap_with_the_coupling_eV": 1.08, "valence_top_at": "X", "conduction_bottom_at": "L", "valence_spin_splitting_meV": 0, "valence_spin_splitting_coefficient_α_eV_Å": 0, "conduction_spin_splitting_meV": 0, "conduction_spin_splitting_coefficient_α_eV_Å": 0}, "structure": {"cell": {"a": 11.817}, "sites": [["Cs", "8c", 0.25, 0.25, 0.25], ["Tl", "4a", 0, 0, 0], ["Ir", "4b", 0.5, 0.5, 0.5], ["I", "24e", 0.2728, 0, 0]], "relaxed_in": "r²SCAN+rVV10", "starting_structure": "a calculated one from the Alexandria database"}, "ground_state": {"method": "r²SCAN+rVV10", "program": "dft", "energy_above_hull_meV_per_atom": 41, "magnetic_order": "none"}, "notes_on_the_results": {"notes": ["Without the coupling, the valence edge at X has three levels within 265 meV. With it, the second pair of levels there lies 373 meV lower than the first, and the third 645 meV lower. The closest fit to one threefold level has a split-off energy of 466 meV, with the reverse of the coupling's sign in p orbitals. That doesn't count as a value, since without the coupling another level lies only 220 meV beyond them, and may be among those pairs.", "Without the coupling, the conduction edge isn't a threefold level that lies clear of the other bands, so it gets no split-off energy."]}, "run_times": {"this_property": ["r²SCAN single point, 2 runs (10 atoms): 7 s (3×3×3 k-mesh) and 9 s (5×5×5 k-mesh) on 4 vCPUs (Intel Xeon).", "r²SCAN single point with band energies, 4 runs (10 atoms, 3×3×3 k-mesh): from 10 s (bands at 15 k-points) to 17 s (bands at 37 k-points) on 4 vCPUs (Intel Xeon), summing to 53 s.", "r²SCAN+SOC single point with band energies (10 atoms, 3×3×3 k-mesh, with a search for the band edges over many further k-points): 13 s on 16 vCPUs (Intel Xeon).", "Together these used 8.1 vCPU-minutes."]}}